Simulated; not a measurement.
{"title": "On amorphous HfOF₂, one Hf atom takes 1 acac in exchange for the surface's halide", "sort": "ligand exchange", "process": "A model of a step in thermal atomic layer etching. Materials and reagents are varied systematically, so this pair needn't be a known or workable etch.", "surface": "amorphous HfOF₂. The reacting atom is one of the top Hf atoms, chosen for its bonds to F. As prepared it has 6 F as neighbours, of which 1 F is terminal. But the starting surface here is a rebuilt form that a search found, 0.24 eV below the prepared one in r²SCAN+rVV10, in which the Hf atom has moved 2.1 Å and has 6 F and 1 O as neighbours.", "notation": "Each energy is that of its equation's right side less the left, so it's negative where energy is released. What isn't in square brackets is a gas. acac is acetylacetonate.", "series": [{"series": "On fluorides and fluorinated surfaces, a metal atom takes 1 acac in exchange for the surface's halide", "what_changes": "the surface", "here": "amorphous HfOF₂"}, {"series": "On amorphous HfOF₂, one Hf atom takes 1 of an anionic ligand in exchange for the surface's halide", "what_changes": "the ligand", "here": "acac"}, {"series": "On amorphous HfOF₂, one Hf atom takes one acac after another", "what_changes": "their number", "here": 1}], "method": {"slab": "The slab is the lowest of 16 melts that were quenched within about 25 ps by the learned potential PET-MAD with D3(BJ). Both its sides were relaxed in r²SCAN+rVV10 before its lowest atoms were held. For this record DFT relaxed all but the 36 held atoms of the slab's 104 (Hf₂₆O₂₆F₅₂), in a periodic cell of 11.80 by 11.80 Å at 90° (1.39 nm²) that is 32.5 Å high.", "dft": "Plane-wave PAW DFT in our DFT code, with a cutoff of 570 eV (around which the plane waves fade out), the Γ point alone, Gaussian smearing of 0.02 eV and a dipole correction. Each gas is one molecule in a box, at the same cutoff. Structures were converged on r²SCAN+rVV10's own forces, to 0.03 eV/Å unless a doubt says otherwise, by our optimiser, in which a learned potential only chooses the next point. Each energy is then a single point with a search for lower electronic states, magnetic ones included. The values in HSE06-D3(BJ), rev-vdW-DF2, RPBE and ωB97M-V are such single points on r²SCAN+rVV10's structures, and not those methods' own minima or saddles. RPBE has no dispersion term, so can put a state that dispersion binds, as it does a large adsorbed molecule, far too high.", "search": "Each changed surface was searched with the potential PET-MAD-S 1.6, learned from r²SCAN without spin, with D3(BJ) added, in 144 to 624 relaxations from random starts, short hot dynamics, ligands placed anew and hops of anions. Only forms in which every ligand is whole and bonded to the reacting atom, and no other metal atom has moved by over 1.6 Å, were counted. Those counts include a deeper search, from new starts and with more moves of anions, for the surface without its Hf atom and 4 F. The vacancy was also searched without the limit on moves, which gained 0.1 eV at most. More starts were then made from these states' forms and their relatives' (with other ligands, or more or fewer, on this slab or a like one), and most were first relaxed and ranked with a second learned potential. Such a start led DFT to the given form of [the starting surface] and [the surface with 1 acac on its Hf atom and 1 F fewer]. This record's counts and times leave out that ranking, and the starts that weren't kept. Molecules' shapes and spins were searched with the learned potential OrbMol-v2. DFT relaxed the lowest one or few of each, and its own lowest is given. A lower form may exist."}, "known_errors": ["This sort missed our check against the temperatures at which chlorosilanes and TiCl₄ begin to etch fluoride powders, which tests only an order. Over 17 cases, the energy of an atom's whole removal from one flat face in r²SCAN+rVV10 put 28 of 38 like pairs (74%) in the measured order, where the mark was 75% and chance gives 50%. Those cases rest on seven slabs, and no other ligand or sort of surface was tested.", "A search with twice the effort and another seed led DFT to a form of one of the changed surfaces over 0.1 eV lower in 11 of 46 repeated cases (by up to 1.33 eV). Those repeats were made without any deeper search. On halides, slabs with 1.5 to 2.1 times the atoms changed 12 cases' energies by 0.076 eV on average (2.1% of their mean size), and by at most 0.22. VASP, on the same structures and where it found the same total moments, changed 26 cases' energies by 0.035 eV on average (1.3% of their mean size), and by at most 0.18. A finer k-mesh changed 24 cases' energies by 0.007 eV on average (0.2% of their mean size), and by at most 0.08.", "With two or more ligands on the atom, one search alone can miss a far lower form. ", "Molecules and crystals passed our check of the changes between like cases, against measured or tabulated enthalpies, which include the vibrations that these energies lack. r²SCAN+rVV10's mean errors, with their shares of the enthalpies' mean size, were 0.17 eV (5%) for 19 sublimations of halides, 0.10 eV (9%) for 13 gaseous dimers and adducts, 0.31 eV (33%) for 9 gas reactions that each exchange two to four F for Cl (half of it from InF₃ alone) and 0.33 eV (35%) for 4 reactions that form gaseous acetylacetonates. In the first two groups its values mostly lie above the enthalpies. On r²SCAN+rVV10's structures the four shares were 4, 8, 50 and 52% in HSE06-D3(BJ); 11, 10, 39 and 46% in rev-vdW-DF2; 43, 42, 41 and 53% in RPBE; 4, 5, 35 and 24% in ωB97M-V.", "Energies are electronic ones, extrapolated to no smearing, with no zero-point, thermal or entropy terms and no spin–orbit coupling. They hold for this slab and coverage, and the slab's size wasn't varied for this case.", "These are differences between minima. No barrier was calculated, nor any decomposition of the ligands, and each gas is the one written molecule, though some would condense or form larger ones."], "doubts": ["An amorphous surface has many unlike sites, and this is one site of one small model."], "values": [{"quantity": "energy to take up the last ligand from its acid", "definition": "[the starting surface] + Hacac → [the surface with 1 acac on its Hf atom and 1 F fewer] + HF", "eV": {"r²SCAN+rVV10": -0.96, "HSE06-D3(BJ)": -1.01, "rev-vdW-DF2": -0.79, "ωB97M-V": -1.1}}, {"quantity": "energy for the atom to leave with its ligands", "definition": "[the surface with 1 acac on its Hf atom and 1 F fewer] → [the surface without its Hf atom and 4 F] + HfF₃(acac)", "eV": {"r²SCAN+rVV10": 3.85, "HSE06-D3(BJ)": 3.36, "rev-vdW-DF2": 2.86, "RPBE": -0.02, "ωB97M-V": 4.01}, "agreement": "The 4 methods with dispersion agree on the sign, and span 1.15 eV, or 30% of r²SCAN+rVV10's value."}, {"quantity": "energy for the atom to leave as its plain halide", "definition": "[the starting surface] → [the surface without its Hf atom and 4 F] + HfF₄", "eV": {"r²SCAN+rVV10": 3.19, "HSE06-D3(BJ)": 2.64, "rev-vdW-DF2": 2.25, "ωB97M-V": 3.29}}, {"quantity": "energy of the whole removal from this site", "definition": "[the starting surface] + Hacac → [the surface without its Hf atom and 4 F] + HfF₃(acac) + HF", "eV": {"r²SCAN+rVV10": 2.89, "HSE06-D3(BJ)": 2.35, "rev-vdW-DF2": 2.08, "ωB97M-V": 2.91}}, {"quantity": "energy to take up the last ligand from another reagent", "definition": "[the starting surface] + Sn(acac)₂ → [the surface with 1 acac on its Hf atom and 1 F fewer] + SnF(acac)", "eV": {"r²SCAN+rVV10": -1.19, "HSE06-D3(BJ)": -1.24, "rev-vdW-DF2": -1.05, "ωB97M-V": -1.25}}, {"quantity": "energy of the whole removal from this site by that reagent", "definition": "[the starting surface] + Sn(acac)₂ → [the surface without its Hf atom and 4 F] + HfF₃(acac) + SnF(acac)", "eV": {"r²SCAN+rVV10": 2.66, "HSE06-D3(BJ)": 2.12, "rev-vdW-DF2": 1.81, "RPBE": -0.3, "ωB97M-V": 2.76}, "agreement": "The 4 methods with dispersion agree on the sign, and span 0.95 eV, or 36% of r²SCAN+rVV10's value. RPBE, without dispersion, has the opposite sign to r²SCAN+rVV10."}], "notes": ["With 1 acac, 1 of the surface's own F has gone to a new site, and that state's energy includes this, on which the methods can differ much."], "states": {"about": "All of these are r²SCAN+rVV10's, unless a key names another method. An atom's number is its place in the cell, and a bonded neighbour is any atom within about 1.3 times the sum of the covalent radii. A slab's gap and edges are those of the whole thin slab at its k-points, surface states and underside included, so they aren't the material's own. Where a molecule has no bound empty level, its LUMO is a state of its box. The dipole is the whole cell's, and is positive where its positive end is on top. Numbers differ from state to state. Positions are those of the reacting atom, its ligands and their bonded neighbours, or of the atoms around a vacancy, with the vacuum along +z.", "each": [{"state": "the starting surface", "formula": "Hf₂₆O₂₆F₅₂", "other_starts_relaxed_by_dft_lie_higher_by_eV": [0.24], "bonded_neighbours_Å": {"Hf59": "F48 1.88, F13 2.02, F25 2.12, F28 2.12, F46 2.13, F42 2.18, O89 2.20"}, "bonds_that_tie_it_to_the_surface_Å": {"Hf59": [2.02, 2.12, 2.12, 2.13, 2.18, 2.2]}, "bader_charges_e": {"Hf59": 2.86}, "gap_eV": {"r²SCAN+rVV10": 4.99, "HSE06-D3(BJ)": 6.2}, "band_edges_from_the_vacuum_eV": {"r²SCAN+rVV10": {"highest_filled": -8.75, "lowest_empty": -3.75}, "HSE06-D3(BJ)": {"highest_filled": -9.54, "lowest_empty": -3.34}}, "dipole_e_Å": -0.16, "positions_Å": "F13 4.50 -0.51 15.27; F25 7.27 -3.07 15.65; F28 6.74 0.88 15.06; F42 4.94 -2.58 16.37; F46 8.11 -1.32 14.35; F48 6.92 -0.79 17.37; Hf59 6.40 -1.14 15.60; O89 5.67 -2.30 13.86"}, {"state": "the surface with 1 acac on its Hf atom and 1 F fewer", "formula": "Hf₂₆C₅H₇O₂₈F₅₁", "other_starts_relaxed_by_dft_lie_higher_by_eV": [0.57, 0.6, 0.67, 0.74], "bonded_neighbours_Å": {"Hf58": "F47 1.90, F13 2.00, F27 2.07, F45 2.10, O88 2.14, O104 2.24, O110 2.35"}, "bonds_that_tie_it_to_the_surface_Å": {"Hf58": [2.0, 2.07, 2.1, 2.14]}, "ligands'_bonds_to_metal_atoms_Å": ["acac: O104–Hf55 2.35, O104–Hf58 2.24, O110–Hf52 2.17, O110–Hf58 2.35"], "rise_from_its_starting_place_Å": -0.05, "bader_charges_e": {"Hf58": 2.83, "O104": -1.28, "O110": -1.3, "sum over the ligands": -0.6}, "gap_eV": {"r²SCAN+rVV10": 3.64, "HSE06-D3(BJ)": 4.49}, "band_edges_from_the_vacuum_eV": {"r²SCAN+rVV10": {"highest_filled": -7.32, "lowest_empty": -3.67}, "HSE06-D3(BJ)": {"highest_filled": -7.84, "lowest_empty": -3.35}}, "dipole_e_Å": 0.75, "positions_Å": "F13 4.46 -0.54 15.30; F27 6.75 0.92 15.07; F45 8.10 -1.34 14.38; F47 6.80 -0.76 17.37; Hf52 3.63 -2.56 14.73; Hf55 7.64 -3.25 13.56; Hf58 6.37 -1.06 15.55; O88 5.69 -2.32 13.96; O104 7.37 -3.04 15.89; C105 7.42 -3.75 16.98; C106 8.66 -4.49 17.29; C107 6.34 -3.83 17.85; C108 5.08 -3.34 17.56; C109 3.89 -3.65 18.39; O110 4.87 -2.59 16.51; H111 8.77 -4.58 18.37; H112 9.54 -4.02 16.86; H113 8.57 -5.50 16.89; H114 6.46 -4.41 18.75; H115 3.31 -2.74 18.55; H116 4.17 -4.10 19.34; H117 3.26 -4.36 17.85"}, {"state": "Hacac", "formula": "C₅H₈O₂", "bonded_neighbours_Å": {"H1": "O8 1.03"}, "bader_charges_e": {"H1": 0.65, "O8": -1.2}}, {"state": "HF", "formula": "HF", "bonded_neighbours_Å": {"H1": "F2 0.92"}, "bader_charges_e": {"H1": 0.72, "F2": -0.72}}, {"state": "the surface without its Hf atom and 4 F", "formula": "Hf₂₅O₂₆F₄₈", "other_starts_relaxed_by_dft_lie_higher_by_eV": [0.02, 0.18, 0.25, 0.31], "bonded_neighbours_Å": {"O84": "Hf52 2.00, Hf49 2.10, Hf50 2.25", "F23": "Hf49 1.91", "Hf52": "F45 1.90, F11 2.25, O84 2.00, O91 2.01, O81 2.18, O86 2.30", "F26": "Hf61 1.88", "Hf49": "F23 1.91, F5 2.12, O99 2.01, O85 2.07, O84 2.10, O98 2.19", "Hf61": "F26 1.88, F47 2.04, F34 2.06, F6 2.07, F33 2.09, F9 2.13, F17 2.20", "F44": "Hf70 1.89", "Hf54": "O81 2.01, O96 2.01, O99 2.02, O94 2.08, F24 2.04, F36 2.16"}, "gap_eV": {"r²SCAN+rVV10": 5.14, "HSE06-D3(BJ)": 6.32}, "positions_Å": "F23 4.69 -2.60 16.43; F26 7.35 1.70 15.04; F44 -0.54 -2.48 16.90; Hf49 3.75 -2.59 14.77; Hf52 7.45 -3.10 13.52; Hf54 4.78 -5.40 12.50; Hf61 6.44 1.83 13.40; O84 5.61 -2.37 13.82"}, {"state": "HfF₃(acac)", "formula": "HfC₅H₇O₂F₃", "bonded_neighbours_Å": {"Hf1": "F2 1.90, F3 1.90, F4 1.91, O5 2.08, O11 2.13"}, "bader_charges_e": {"Hf1": 2.79, "F2": -0.71, "F3": -0.71, "F4": -0.72, "O5": -1.26, "O11": -1.26}, "homo_lumo_gap_eV": {"r²SCAN+rVV10": 3.88, "HSE06-D3(BJ)": 4.7}, "positions_Å": "Hf1 11.36 8.15 9.77; F2 11.71 8.98 11.44; F3 11.84 6.32 9.69; F4 12.80 8.89 8.75; O5 10.11 9.02 8.35; C6 8.85 9.11 8.13; C7 8.46 9.88 6.92; C8 7.89 8.52 8.95; C9 8.22 7.79 10.10; C10 7.16 7.18 10.95; O11 9.42 7.60 10.47; H12 7.38 9.93 6.78; H13 8.92 9.43 6.04; H14 8.86 10.89 7.00; H15 6.85 8.64 8.69; H16 7.24 7.60 11.96; H17 7.35 6.11 11.04; H18 6.16 7.35 10.56"}, {"state": "HfF₄", "formula": "HfF₄", "bonded_neighbours_Å": {"Hf1": "F5 1.89, F2 1.89, F4 1.89, F3 1.89"}, "bader_charges_e": {"Hf1": 2.78, "F5": -0.69}}, {"state": "Sn(acac)₂", "formula": "SnC₁₀H₁₄O₄", "bonded_neighbours_Å": {"Sn1": "O8 2.15, O22 2.15, O2 2.26, O16 2.26"}, "bader_charges_e": {"Sn1": 1.45, "O22": -1.25}}, {"state": "SnF(acac)", "formula": "SnC₅H₇O₂F", "bonded_neighbours_Å": {"Sn1": "F2 1.96, O9 2.13, O3 2.13"}, "bader_charges_e": {"Sn1": 1.44, "F2": -0.76, "O9": -1.25}}]}, "run_times": ["r²SCAN+rVV10 relaxation in our DFT code, with the learned potential PET-MAD choosing the steps, 19 runs (99 to 117 atoms): 48 to 323 s each on 16 vCPUs (AMD EPYC, AMD EPYC 9755, Intel Xeon, Intel Xeon 6975P-C).", "r²SCAN+rVV10 single point in our DFT code, with a search for lower electronic states, 19 runs (99 to 117 atoms): 113 to 449 s each on 16 vCPUs (AMD EPYC, AMD EPYC 9755, Intel Xeon, Intel Xeon 6975P-C).", "search for low forms with the learned potential PET-MAD and D3(BJ), 5 runs (99 to 117 atoms): 2,566 to 4,129 s each on 16 vCPUs (AMD EPYC).", "search for low forms with the learned potential PET-MAD and D3(BJ) (104 atoms): 1,740 s on 32 vCPUs (AMD EPYC).", "rev-vdW-DF2 single point in our DFT code, with a search for lower electronic states, 4 runs (99 to 117 atoms): 53 to 158 s each on 16 vCPUs (AMD EPYC, AMD EPYC 9755).", "RPBE single point in our DFT code, with a search for lower electronic states, 4 runs (99 to 117 atoms): 50 to 140 s each on 16 vCPUs (AMD EPYC, AMD EPYC 9755, Intel Xeon).", "HSE06-D3(BJ) single point in our DFT code, with a search for lower electronic states, 2 runs (104 to 117 atoms): 24 to 33 s each on one H100.", "ωB97M-V single point in our DFT code, with a search for lower electronic states, 2 runs (104 to 117 atoms): 55 to 77 s each on one H100.", "search for a molecule's low forms with the learned potential OrbMol-v2, 6 runs (2 to 29 atoms): 16 to 932 s each on 8 vCPUs (AMD EPYC, Intel Xeon).", "r²SCAN+rVV10 relaxation of a molecule in our DFT code, with the learned potential OrbMol-v2 choosing the steps, 6 runs (2 to 29 atoms): 12 to 823 s each on 16 vCPUs (AMD EPYC).", "r²SCAN+rVV10 single point of a molecule in our DFT code, with a search for lower electronic states, 4 runs (2 to 16 atoms): 32 to 57 s each on 8 vCPUs (AMD EPYC).", "rev-vdW-DF2 single point of a molecule in our DFT code, with a search for lower electronic states, 4 runs (2 to 16 atoms): 18 to 34 s each on 8 vCPUs (AMD EPYC).", "RPBE single point of a molecule in our DFT code, with a search for lower electronic states, 4 runs (2 to 16 atoms): 9 to 20 s each on 8 vCPUs (AMD EPYC).", "HSE06-D3(BJ) single point of a molecule in our DFT code, with a search for lower electronic states, 5 runs (5 to 29 atoms): 11 to 19 s each on one H200.", "ωB97M-V single point of a molecule in our DFT code, with a search for lower electronic states, 4 runs (15 to 29 atoms): 21 to 31 s each on one H200.", "HSE06-D3(BJ) single point of a molecule in our DFT code, with a search for lower electronic states (2 atoms): 19 s on 8 vCPUs (AMD EPYC).", "ωB97M-V single point of a molecule in our DFT code, with a search for lower electronic states (2 atoms): 66 s on 8 vCPUs (AMD EPYC).", "HSE06-D3(BJ) single point in our DFT code, with a search for lower electronic states, 2 runs (99 atoms): 599 to 848 s each on 16 vCPUs (AMD EPYC, Intel Xeon).", "ωB97M-V single point in our DFT code, with a search for lower electronic states, 2 runs (99 atoms): 1,665 to 1,842 s each on 16 vCPUs (AMD EPYC).", "r²SCAN+rVV10 single point of a molecule in our DFT code, with a search for lower electronic states, 2 runs (18 to 29 atoms): 47 to 53 s each on 16 vCPUs (AMD EPYC).", "rev-vdW-DF2 single point of a molecule in our DFT code, with a search for lower electronic states, 2 runs (18 to 29 atoms): 28 to 32 s each on 16 vCPUs (AMD EPYC).", "RPBE single point of a molecule in our DFT code, with a search for lower electronic states, 2 runs (18 to 29 atoms): 17 to 19 s each on 16 vCPUs (AMD EPYC).", "ωB97M-V single point of a molecule in our DFT code, with a search for lower electronic states (5 atoms): 17 s on one H100."]}